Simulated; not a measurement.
{"formula": "Hf2V3Ir", "space_group": "R-3m", "property": "plasma frequency and Fermi velocity", "method": {"name": "r²SCAN", "program": "The DFT code and BoltzTraP2 26.3.1", "known_error": "In our tests on 28 metals, its plasma frequencies missed the measured ones by 13% in the median and were mostly too high, most of all in the magnets Fe and FeSn, at 1.7 and 2.6 times the measured."}, "notes": ["BoltzTraP2 interpolated the bands from 231 irreducible k-points. The sums over the Fermi surface are at 300 K, without spin–orbit coupling. The plasma frequency is Drude's, unscreened. All electrons are taken to have one mean free path λ, which isn't calculated. Correlations that make electrons heavier are left out."], "values": {"plasma_frequency_eV": 3.12, "rms_fermi_velocity_1e5_m_per_s": 3.95, "resistivity_times_mean_free_path_1e-16_ohm_m2": 21.6, "lowest_plasma_frequency_eV": 2.98, "highest_plasma_frequency_eV": 3.38, "resistivity_times_mean_free_path_along_best_axis_1e-16_ohm_m2": 18.8, "resistivity_times_mean_free_path_along_worst_axis_1e-16_ohm_m2": 23.4}, "structure": {"cell": {"a": 5.135, "c": 12.724}, "sites": [["Hf", "6c", 0, 0, 0.375], ["V", "9d", 0.5, 0, 0.5], ["Ir", "3a", 0, 0, 0]], "relaxed_in": "r²SCAN", "starting_structure": "a calculated one from the Alexandria database"}, "ground_state": {"method": "r²SCAN", "program": "dft", "energy_above_hull_meV_per_atom": 0, "magnetic_order": "none"}, "notes_on_the_results": {"notes": ["The plasma frequency is 2.98 eV in the ab plane and 3.38 along c, with a root mean square of 3.12. On their own k-mesh, these sums have 0.39 states per eV and atom at the Fermi level.", "The resistivity times λ is 23.4 × 10⁻¹⁶ Ω m² in the ab plane and 18.8 along c, with a harmonic mean of 21.6."]}, "run_times": {"this_property": ["r²SCAN single point with band energies, 3 runs (6 atoms, 8×8×8 k-mesh): from 12 s (bands at 85 k-points) to 24 s (bands at 231 k-points) on 4 vCPUs (AMD EPYC), summing to 56 s.", "BoltzTraP2, band interpolation and Boltzmann transport, 2 runs (6 atoms, 6 bands): 5 s (85 irreducible k-points) and 5 s (231 irreducible k-points) on 4 vCPUs (Intel Xeon).", "Together these used 4.4 vCPU-minutes."]}}